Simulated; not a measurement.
{"formula": "Zr3N4", "space_group": "Pnma", "property": "point defect", "of": {"defect": "V on Zr's site", "site": ["Zr", "4c", 0.0691, 0.25, 0.1249]}, "method": {"name": "HSE06 supercell at one k-point, with the atoms held where r²SCAN left them after a search in PBEsol, and corrected for its size", "program": "VASP 6.6.1, with our DFT code for the band gap and the permittivities, and pydefect 0.10.1 for the correction", "known_error": "Twelve levels of V to Ni in five semiconductors, none an oxide or halide, lay 0.2 eV too near the valence band on average and up to 0.75."}, "notes": ["Where V has a partly filled d or f shell, its levels are less sure, since its structures and spins are r²SCAN's, and a hybrid too can misplace such a shell.", "Only the nearest neighbours are listed, so longer bonds may be left out.", "The remaining notes are on the crystal's structure and ground state.", "The gap in r²SCAN is typically 20 to 30% too narrow, by our tests."], "values": {"host_band_gap_eV": 1.98, "stable_charges": [1, 0, -1], "transition_levels": [{"charges": "+1/0", "above_valence_band_eV": 1.03, "below_conduction_band_eV": 0.96}, {"charges": "0/-1", "above_valence_band_eV": 1.45, "below_conduction_band_eV": 0.53}]}, "structure": {"cell": {"a": 9.797, "b": 3.282, "c": 10.817}, "sites": [["Zr", "4c", 0.0691, 0.25, 0.1249], ["Zr", "4c", 0.1069, 0.25, 0.5935], ["Zr", "4c", 0.2308, 0.25, 0.8529], ["N", "4c", 0.006, 0.25, 0.7745], ["N", "4c", 0.2624, 0.25, 0.2151], ["N", "4c", 0.3567, 0.25, 0.4819], ["N", "4c", 0.397, 0.25, 0.9723]], "relaxed_in": "r²SCAN", "starting_structure": "a calculated one from the Materials Project"}, "ground_state": {"method": "r²SCAN", "program": "our DFT code", "energy_above_hull_meV_per_atom": 0, "magnetic_order": "none"}, "notes_on_the_results": {"notes": ["Charges from +1 to −1 were calculated, in a supercell of 84 atoms whose images lie 9.8 Å apart. There, at one mean-value k-point, away from Γ, VASP relaxed 14 defect structures with PBEsol, and then, with r²SCAN, the best at each charge that the defect held. A relaxation stops, often at its first step in the second functional, once it is predicted to gain under 4 meV more in the first or 8 meV in the second, and that gain is counted. One that runs out of steps may have up to 50 meV left. The size correction (after Kumagai and Oba) uses a static permittivity of 46 to 70 by axis. Of three sites it is on the one that is lowest at a charge of +1, by 0.22 and 0.30 eV in PBEsol. Its other charges were started only there, and on another site its levels may differ.", "VASP then ran HSE06 on four of the defect's structures and on the perfect cell, with the atoms held. Those are the states that were stable in r²SCAN or might become so, and the hybrid hasn't tested any other charge. The valence-band top is the perfect cell's highest level, moved by r²SCAN's step from its k-point to the true top, and the gap of 2.0 eV is HSE06's by our DFT code.", "As the Fermi level rises through the gap, the defect's charge goes from +1 to 0, then −1. (+1/0) lies 1.03 eV above the valence-band top and 0.96 eV below the conduction-band bottom. (0/−1) lies 1.45 eV above the valence-band top and 0.53 eV below the conduction-band bottom.", "Counting from the valence-band top, the study from r²SCAN's energies, in the same gap, has (+1/0) at 1.42 eV; (0/−1) at 1.67 eV.", "At a charge of +1, it has 5 N at 1.79 to 2.57 Å, where Zr had 6 N at 2.10 to 2.38 Å (of which 1 N is now 2.57 Å away). At a charge of 0, with one unpaired electron and 89% of the atoms' spin on one V, it has 5 N at 1.81 to 2.50 Å, where Zr had 6 N at 2.10 to 2.38 Å (of which 1 N is now 2.60 Å away). At a charge of −1, with two unpaired electrons and 92% of the atoms' spin on one V, it has 6 N at 1.99 to 2.41 Å, where Zr had 6 N at 2.10 to 2.38 Å."]}, "run_times": {"this_property": ["Our DFT code, r²SCAN single point (28 atoms, 32 k-points): 14 s on 4 vCPUs (AMD EPYC).", "Our DFT code, HSE06 single point with band energies (28 atoms, 48 k-points, bands at 1 k-point): 4.0 min on 16 vCPUs (AMD EPYC).", "Our DFT code, r²SCAN single point with band energies (28 atoms, 81 k-points, bands at 4 k-points): 9 s on 16 vCPUs (AMD EPYC).", "Our DFT code, r²SCAN DFPT Γ-point phonons, permittivity and Born charges with their ground state (28 atoms, 84 k-points, further k-points of its own for the field's response): 3.0 min on 16 vCPUs (AMD EPYC).", "pydefect, finite-size charge corrections, 23 runs: 2 to 7 s each on 4 vCPUs (AMD EPYC), summing to 80 s.", "Its runs, timed or not, include those on the perfect crystal, and the semilocal search for the defect's structures."]}}